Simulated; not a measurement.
{"formula": "SrMgPaN3", "space_group": "P2_1/m", "property": "spin–orbit splittings at the band edges", "method": {"name": "r²SCAN with spin–orbit coupling", "program": "dft", "known_error": "In our tests on 11 semiconductors with no atom heavier than tellurium, r²SCAN's split-off energies were typically 5% under the measured ones (in Carrier and Wei, arXiv:cond-mat/0403409), while its gaps are usually too narrow, and its spin splittings have had only one test against measurement (Sakano et al., arXiv:1205.3005)."}, "notes": ["The bands, and so the gap, were made self-consistent with spin–orbit coupling, with no atom moved.", "The crystal has an inversion, which with time reversal keeps every level twofold, so no band's spins are split.", "Coordinates of k are in the reciprocal axes of the conventional cell.", "The remaining notes are on the crystal's structure and ground state.", "Few compounds of Pa have been made, so a missing competing phase is likelier than usual.", "The gap in r²SCAN is typically 20 to 30% too narrow, by our tests.", "With spin–orbit coupling a gap in r²SCAN is usually too narrow, so it needn't be nearer the real one than the gap without."], "structure": {"cell": {"a": 6.387, "b": 3.627, "c": 8.922, "beta": 102.19}, "sites": [["Sr", "2e", 0.1444, 0.25, 0.1927], ["Mg", "2e", 0.8365, 0.25, 0.4431], ["Pa", "2e", 0.368, 0.25, 0.8327], ["N", "2e", 0.043, 0.25, 0.6588], ["N", "2e", 0.5473, 0.25, 0.2853], ["N", "2e", 0.707, 0.25, 0.0083]], "relaxed_in": "r²SCAN", "starting_structure": "a calculated one from the Alexandria database"}, "values": {"r²SCAN_gap_without_the_coupling_eV": 2.28, "r²SCAN_gap_with_the_coupling_eV": 2.06, "valence_top_at": "near k = (0.13, 0.47, 0.42)", "conduction_bottom_at": "near k = (0.5, 0.42, 0)", "valence_spin_splitting_meV": 0, "valence_spin_splitting_coefficient_α_eV_Å": 0, "conduction_spin_splitting_meV": 0, "conduction_spin_splitting_coefficient_α_eV_Å": 0}, "ground_state": {"method": "r²SCAN", "program": "dft", "energy_above_hull_meV_per_atom": 69, "magnetic_order": "none"}, "notes_on_the_results": {"notes": ["Without the coupling, neither edge is a threefold level that lies clear of the other bands, so no split-off energy is given."]}, "run_times": {"this_property": ["r²SCAN+SOC single point with band energies (12 atoms, 48 k-points, with a search for the band edges over many further k-points): 17 s on 16 vCPUs (Intel Xeon)."]}}